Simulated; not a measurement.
{"formula": "RbSb2", "space_group": "C2/m", "property": "dielectric response", "method": {"name": "r²SCAN perturbation theory for the field, and r²SCAN+rVV10 finite displacements for the vibrations, at 0 K", "program": "dft", "known_error": "In our tests against measurements, in r²SCAN, electronic permittivities of main-group and closed-shell compounds were typically 4% too high (65 crystals), and static ones under 20 were 4% off (85, mostly measured at room temperature)."}, "notes": ["In our tests on crystals that have gaps under 1.5 eV and no Pb or Bi, the electronic permittivity was up to 40% off.", "The indices and the reflectance, at normal incidence, hold well below the gap and above the vibrations, and the polarisability is by Clausius and Mossotti's relation. A single permittivity is a mean over directions, and the single index and the reflectance follow from the mean electronic permittivity. The principal indices are listed lowest first, and the birefringence is their spread.", "Tensors have x along a and y in the plane of a and b, and a Born tensor is that of the atom at its site's listed position, with a row for each direction of the field. An element's sites are numbered in the structure's order.", "The listed frequencies are harmonic, at Γ and transverse, with each degenerate set given once. Stability away from Γ wasn't calculated.", "The values leave out spin–orbit coupling.", "The remaining notes are on the crystal's structure and ground state.", "Without spin–orbit coupling, a narrow gap in r²SCAN+rVV10 of a compound of Sb, Te, Hg or Tl can be too wide as well as too narrow."], "caution": "Some of these results are doubtful; see the notes after them.", "structure": {"cell": {"a": 13.911, "b": 4.166, "c": 8.592, "beta": 105.25}, "sites": [["Rb", "4i", 0.1637, 0, 0.1993], ["Sb", "4i", 0.0968, 0, 0.6093], ["Sb", "4i", 0.4331, 0, 0.1847]], "relaxed_in": "r²SCAN+rVV10", "starting_structure": "a calculated one from the Materials Project"}, "values": {"static_permittivity": 10.8, "electronic_permittivity": 8.0, "ionic_permittivity": 2.84, "refractive_index": 2.83, "principal_refractive_indices": [2.304, 2.888, 3.218], "birefringence": 0.914, "reflectance_below_the_gap": 0.228, "electronic_polarisability_Å3_per_formula_unit": 20.1, "static_permittivity_tensor": [[7.38, 0, -0.65], [0, 12.5, 0], [-0.65, 0, 12.7]], "electronic_permittivity_tensor": [[5.31, 0, -0.03], [0, 10.4, 0], [-0.03, 0, 8.34]], "born_charges_e": [{"site": "Rb", "mean": 1.29, "tensor": [[1.48, 0, -0.02], [0, 0.98, 0], [-0.01, 0, 1.4]]}, {"site": "Sb1", "mean": -0.02, "tensor": [[-0.73, 0, 0.24], [0, 0.51, 0], [0.24, 0, 0.15]]}, {"site": "Sb2", "mean": -1.26, "tensor": [[-0.74, 0, -0.22], [0, -1.49, 0], [-0.23, 0, -1.55]]}], "infrared_active_frequencies_cm-1": [52, 56, 61, 91, 163, 185], "permittivity_that_each_adds": [0.56, 0.61, 0.99, 0.56, 0.09, 0.03], "other_optical_frequencies_cm-1": [35, 41, 48, 53, 79, 92, 161, 172, 185], "highest_polar_longitudinal_frequency_cm-1": 186}, "ground_state": {"method": "r²SCAN+rVV10", "program": "dft", "energy_above_hull_meV_per_atom": 0, "magnetic_order": "none"}, "notes_on_the_results": {"notes": ["The least direct gap is only 0.95 eV in r²SCAN+rVV10, whose gaps are usually too narrow, so the electronic permittivity and the figures that grow with it may be too large. In our tests r²SCAN's ε∞ was 7% above measurement in GaAs, but 29% in Cu₂O, whose band edge has d states.", "Of the 2.84 that the ions add to the mean permittivity, 0.99 comes from the vibration at 61 cm⁻¹ (kinetic energy 73% Rb and 27% Sb), 0.61 from that at 56 cm⁻¹ (74% Rb and 26% Sb) and 0.56 from that at 52 cm⁻¹ (89% Sb and 11% Rb). The polar vibrations' mean frequency, weighted by what each adds and taken over inverse squares, is 62 cm⁻¹.", "The lowest optical vibration's kinetic energy is 73% Sb and 27% Rb, and the highest one's 99% Sb.", "The structure's symmetry forbids piezoelectricity."]}, "run_times": {"this_property": ["r²SCAN+rVV10 finite-difference Γ-point phonons with their ground state (6 atoms, 120 k-points): 42 s on 16 vCPUs (AMD EPYC).", "r²SCAN DFPT permittivity and Born charges with their ground state (6 atoms, 120 k-points, 605-point k-mesh for the density and further k-points of its own for the field's response): 53 s on 16 vCPUs (AMD EPYC).", "Together these used 25 vCPU-minutes."]}}